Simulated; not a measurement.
{"formula": "Mg6Pt5Zn", "space_group": "P2/m", "property": "optical response and colour of a metal", "method": {"name": "r²SCAN", "program": "dft", "known_error": "In our tests on 21 metals, its reflectance near 633 nm missed the measured one by 4 percentage points in the median, but by 19 to 28 in copper, TiN and AuAl₂, and in an earlier test by 38 in VN."}, "notes": ["The spectrum is that of independent particles, without local fields or spin–orbit coupling. The free electrons' damping isn't calculated, but taken as 0.1 eV. The transitions between bands are smeared by 0.1 eV, and their lifetimes, which would smooth peaks and dips, are left out.", "A reflectance is a flat surface's at normal incidence, and the colour is that of its mirror reflection in daylight. They and ε are means over polarisations. The film is free-standing and has that mean ε, and the sunlight is AM1.5G. The sphere is far smaller than the wavelength, and a value for a range is a mean over photon energy.", "The lowest plasmon is taken as the first energy at which ε₁ rises through zero with an ε₂ under 2, or under 5 if that zero is sharp. The strongest peak of energy loss can lie far higher. Over 8 eV ε₁ often grazes zero, so the plasmon can be many eV wide, and another zero could have counted. Its energy hasn't been tested against measurement."], "structure": {"cell": {"a": 4.639, "b": 5.923, "c": 6.947, "beta": 98.6}, "sites": [["Mg", "2i", 0, 0.2426, 0], ["Mg", "4o", 0.3071, 0.2476, 0.6533], ["Pt", "1d", 0.5, 0, 0], ["Pt", "2m", 0.1837, 0, 0.3252], ["Pt", "2n", 0.1878, 0.5, 0.3147], ["Zn", "1e", 0.5, 0.5, 0]], "relaxed_in": "r²SCAN", "starting_structure": "a calculated one from the Alexandria database"}, "values": {"unscreened_plasma_energy_of_free_electrons_eV": 5.8, "least_unscreened_plasma_energy_over_polarisations_eV": 4.32, "polarisation_of_plasmon_and_onset": "in the direction in which the crystal conducts best", "lowest_plasmon_eV": 15.26, "interband_onset_eV": null, "reflectance_percent": {"450 nm": 63, "550 nm": 67, "633 nm": 67, "650 nm": 67}, "permittivity_at_633_nm": {"ε1": -12, "ε2": 18}, "interband_ε2": {"0.5 eV": 93, "0.75 eV": 69, "1 eV": 38, "1.25 eV": 24, "1.5 eV": 19, "2 eV": 17, "3 eV": 8.7, "5 eV": 4.8}, "plasmonic_quality_−ε1/ε2_at_633_nm": 0.65, "colour_CIELAB": {"L*": 85, "a*": 0, "b*": 3, "C*": 3}, "sunlight_absorbed_by_an_opaque_piece_percent": 28, "daylight_through_a_10_nm_film_percent": 26, "width_of_hyperbolic_range_eV": 0.0, "absorption_of_a_small_sphere_in_water_um2_per_um3": {"400 to 700 nm": 19, "700 to 1350 nm": 3.8}, "mean_interband_ε2_from_800_to_2500_nm": 46}, "ground_state": {"method": "r²SCAN", "program": "dft", "energy_above_hull_meV_per_atom": 25, "magnetic_order": "none"}, "notes_on_the_results": {"notes": ["The free electrons' plasma energy is 5.80 eV (7.3 at 34° from a, 5.4 at 26° from c and 4.3 along b). The plasmon is given for light polarised in the direction in which the crystal conducts best. That polarisation's ε₁ first rises through zero at 7.31 eV, but with an ε₂ of 2.9 that is too damped to count as a plasmon. With such a loss a zero counts only if its width is under a fifth of its energy, and this one's width is more than that energy. The lowest zero that is sharp, or has little loss, is the plasmon at 15.26 eV.", "For light polarised in the direction in which the crystal conducts best, the ε₂ of the transitions between bands is already over 1 at 0.3 eV, the lowest energy that is looked at, so no onset is given. A clear window, in which it stays under 1 just above the plasmon, is looked for only where the plasmon lies under 5 eV.", "At 633 nm, depending on the polarisation, the reflectance runs from 65 to 71%, a contrast of 6 points.", "The absorption of a small sphere of it in water has no strong, clear peak between 0.5 and 5 eV, but rises to 94 μm² per μm³ by 5 eV. The sphere's plasmon needs ε₁ near −3.5 and a small ε₂.", "From 7.31 eV to 8 eV, the highest that is looked at, ε₁ is negative for one polarisation and positive for another. But to count as hyperbolic it has to be larger in size than ε₂ in both, and no such range is 0.05 eV wide. Within that stretch it comes nearest at 7.96 eV, where ε is −0.20 + 2.8i along b and 0.26 + 2.9i at 45° from a."]}, "run_times": {"this_property": ["r²SCAN single point with independent-particle optics (12 atoms, 320 k-points, 160-point k-mesh for the optics, 166 bands, k·p interpolation between the k-points): 64 s on 16 vCPUs (AMD EPYC)."]}}